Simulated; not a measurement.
{"material": "amorphous SiO₂/largely crystalline HfO₂ with an oxide layer of 75% Ge and 25% Pm", "family": "dipole layers between amorphous silica and largely crystalline hafnia", "design": {"dopant": "Ge", "codopant": "Pm", "share": 25}, "added_cations_1e14_per_cm2": {"Ge": 5.44, "Pm": 1.81}, "method": "Learned potentials made this structure. NEP89 quenched the two films, and PET-MAD relaxed them, and then, with every mass set to 25 u, melted the middle of the stack at 5000 K, held it at 3200 K for 4.5 ps, cooled it to 1400 K in 9 ps and then to 100 K, and relaxed it. r²SCAN in our DFT code at 500 eV (PAW, Γ point, dipole correction) then relaxed it for up to 12 steps, towards 0.12 eV/Å. Atoms tagged 0 stayed where the potentials put them, and those tagged 2 moved as one body. The undoped stacks' and crystalline oxides' values were calculated beforehand in our DFT code, with the same PAW files. A threshold shift is the vacuum step of a blank, which is the same stack with a layer of HfO₂, less this stack's. The learned potential is poor for open 4f shells, so it melted La in place of Pm, and only the DFT relaxation tells the two apart. There Pm is trivalent, with its 4f electrons held in the core, so their levels are left out of the gap.", "check_against_measurements": "This method missed its check: for six elements, differences between mean shifts were 0.32 V off, where 0.25 was allowed and predicting no change gives 0.44. That supports a large change's direction, and not its size. The other quantities are unchecked. No measured shift was compared for Ge. No measured shift was compared for Pm.", "limits": "There is no silicon channel, gate metal or fixed charge, and the layer was put at the interface by hand. The potentials have no explicit long-range electrostatics. PET-MAD's energies favour large dipoles more than r²SCAN's do, so it probably exaggerates differences between layers. The slab's free faces can set its gap. The melt's height is fixed by an assumed volume for each oxide, which the added thickness mostly repeats.", "note": "This is one small glass. Its step scatters from glass to glass by 0.6 to 1.2 V, depending on the layer, so only the mean of many is a prediction. A state's shares are as our DFT code divides it among the atoms, and another division would give other shares.", "caution": "Some of these results are doubtful; see the notes after them.", "zero_of_the_shifts": "The blank only adds HfO₂ to HfO₂, which should shift nothing, yet its vacuum step lies 0.26 ± 0.05 V from that of the stack with no layer, for an unknown cause. So the zero of these shifts is unsure by about that much, and those from the blank were mostly more negative than the measured ones. This layer's mean shift is negative from the blank and positive from the stack with no layer, so the calculation doesn't show which way it moves a threshold.", "threshold_shift_of_all_cells_V": {"mean": -0.128, "standard_error": 0.075, "cells": 126, "mean_from_the_stack_with_no_layer": 0.147}, "r2SCAN": {"vacuum_step_hafnia_less_silica_eV": -1.943, "slab_gap_eV": 4.263, "highest_filled_state_shares": {"Si": 0.04, "O": 0.95, "Hf": 0.0, "Ge": 0.0, "Pm": 0.01}, "lowest_empty_state_shares": {"Si": 0.0, "O": 0.41, "Hf": 0.56, "Ge": 0.03, "Pm": 0.0}, "threshold_shift_V": 0.102, "largest_force_left_eV_per_angstrom": 0.164, "dopants": {"Ge": {"effective_coordination_number": 4.4, "oxygen_bond_angstrom": 1.806, "share_of_its_oxygens_on_Si": 0.22, "share_of_its_oxygens_on_Hf": 0.65}, "Pm": {"effective_coordination_number": 4.33, "oxygen_bond_angstrom": 2.326, "share_of_its_oxygens_on_Si": 0.5, "share_of_its_oxygens_on_Hf": 0.25}}, "Si_O_Si_bridges": 42, "oxygens_on_one_Si": 12, "O_O_bonds": 0}, "structure_from_the_learned_potentials": {"cell_angstrom": [10.5, 10.5, 29.0], "elements": "Si O O O O Si Si O O O Si O Si O O Si Si O Si Si O O O O O O O Si O O Si O O O O O O O Si O Si Si O O Si O Si O O O O Si O O O O Si O O O Si O O Si O O Si O O Si Si Si O O O O Hf O O Hf Hf O O O O O Hf O O O O O Hf O O O Hf O O O O O O Hf O O Hf Hf Hf O O O O O Hf O O Hf Hf Hf O O Hf O O Hf O O O O Hf Hf O O Hf O Hf O Hf Hf O Hf Hf O O Ge O O Ge Pm O O O Ge O O O O Pm O O Ge Ge O O Ge O", "tags": "11111010010010001101010101001101001111001001101010010010000111100101101111211121121112111212112221221111212212122111111222222121212211222212222211111111111111111111111", "positions_angstrom": [[0.101, 4.599, 10.764], [6.256, 0.211, 11.249], [1.514, 8.45, 11.343], [10.407, 7.096, 12.799], [7.429, 7.509, 13.018], [1.683, 9.349, 5.803], [9.15, 6.898, 9.502], [3.358, 4.165, 8.399], [4.925, 0.256, 5.56], [8.511, 8.144, 10.238], [9.61, 0.079, 5.987], [5.833, 0.377, 8.027], [3.699, 2.728, 11.384], [0.012, 7.313, 8.679], [5.95, 8.423, 5.231], [5.747, 9.278, 8.297], [8.663, 2.22, 9.871], [3.644, 4.321, 11.401], [7.364, 8.308, 6.075], [6.57, 1.73, 11.845], [2.105, 6.207, 7.646], [0.678, 4.448, 15.493], [8.967, 1.576, 5.809], [0.601, 4.489, 12.329], [4.511, 8.769, 7.352], [5.396, 8.856, 9.805], [7.072, 8.589, 7.658], [4.584, 9.181, 5.758], [9.131, 0.777, 10.352], [2.482, 2.314, 12.357], [1.116, 0.447, 8.108], [5.088, 2.316, 12.098], [8.209, 4.13, 6.499], [3.106, 8.949, 5.08], [2.654, 6.526, 12.554], [5.236, 6.197, 12.114], [7.306, 2.628, 10.713], [7.551, 1.407, 13.072], [8.014, 2.541, 6.731], [8.266, 6.064, 8.4], [1.456, 7.601, 12.728], [0.682, 6.831, 7.275], [0.907, 7.991, 6.196], [1.033, 0.256, 12.165], [5.04, 9.637, 11.172], [1.533, 2.036, 8.093], [1.446, 1.439, 13.204], [8.243, 2.182, 8.303], [3.572, 6.412, 9.973], [2.145, 10.183, 7.115], [6.48, 2.259, 6.324], [1.917, 9.977, 11.023], [10.131, 0.107, 7.545], [10.202, 5.732, 6.619], [7.235, 3.599, 16.815], [7.892, 6.78, 5.906], [8.597, 5.654, 6.85], [3.987, 2.076, 7.133], [8.492, 9.428, 5.668], [1.397, 4.963, 9.867], [3.76, 5.898, 11.524], [5.149, 8.719, 12.488], [9.871, 3.27, 10.207], [5.31, 1.259, 6.764], [0.48, 10.253, 5.109], [3.512, 2.132, 9.871], [3.064, 2.584, 8.331], [1.361, 10.364, 9.586], [3.518, 10.203, 11.166], [2.675, 5.5, 8.966], [5.807, 7.365, 13.068], [5.544, 8.005, 15.91], [4.307, 7.672, 16.917], [5.597, 1.755, 15.302], [2.014, 9.295, 22.106], [5.378, 9.846, 18.374], [1.699, 1.047, 16.537], [9.061, 4.94, 18.248], [9.013, 9.295, 22.105], [0.29, 9.343, 18.698], [1.989, 6.718, 19.771], [3.765, 8.969, 23.919], [0.334, 7.93, 20.147], [1.915, 5.277, 18.233], [0.231, 0.211, 20.356], [2.01, 1.322, 21.905], [0.384, 3.894, 17.502], [0.3, 5.472, 20.29], [3.694, 5.425, 20.21], [5.514, 4.044, 22.105], [0.116, 2.683, 19.367], [9.014, 4.047, 22.108], [5.582, 6.6, 19.857], [0.055, 2.235, 13.63], [3.763, 1.276, 23.859], [0.262, 6.528, 23.87], [3.765, 10.408, 22.388], [0.558, 9.791, 16.484], [7.264, 6.527, 23.864], [2.015, 4.047, 22.103], [5.18, 1.885, 17.798], [7.199, 0.195, 20.186], [7.141, 7.816, 19.7], [7.525, 9.209, 18.216], [0.266, 3.717, 23.918], [6.902, 7.908, 16.78], [5.513, 7.823, 23.495], [0.263, 10.41, 22.389], [3.632, 4.178, 18.424], [7.262, 3.717, 23.92], [7.416, 2.694, 19.434], [0.263, 8.971, 23.918], [9.011, 1.323, 21.908], [3.68, 0.208, 20.275], [5.352, 1.128, 19.724], [8.896, 4.592, 14.035], [9.126, 0.076, 18.387], [9.017, 1.449, 19.819], [9.171, 6.61, 19.758], [9.013, 7.823, 23.496], [9.015, 6.574, 21.911], [3.765, 6.527, 23.867], [5.513, 2.572, 23.494], [5.511, 1.322, 21.908], [0.263, 1.277, 23.861], [1.956, 1.668, 19.834], [7.262, 8.968, 23.919], [9.487, 9.957, 14.181], [5.511, 6.57, 21.911], [9.24, 8.013, 18.244], [9.014, 2.572, 23.494], [2.013, 7.824, 23.499], [5.693, 4.972, 18.569], [7.451, 5.338, 20.233], [0.264, 5.162, 22.396], [5.515, 9.294, 22.103], [3.764, 5.161, 22.394], [7.264, 1.276, 23.866], [8.921, 6.564, 13.911], [7.264, 5.159, 22.393], [2.012, 6.574, 21.914], [2.014, 2.572, 23.491], [7.265, 10.41, 22.392], [3.763, 3.718, 23.919], [1.574, 8.482, 14.099], [3.744, 8.9, 18.078], [3.76, 2.712, 19.826], [5.481, 7.011, 14.615], [0.051, 3.981, 13.925], [8.404, 1.387, 15.207], [2.179, 2.767, 17.737], [7.147, 0.25, 16.811], [9.71, 7.47, 15.431], [7.402, 4.248, 18.595], [5.413, 9.499, 15.286], [10.412, 2.14, 16.584], [9.531, 5.798, 10.653], [4.028, 7.858, 19.589], [8.766, 9.716, 11.789], [2.043, 8.273, 18.292], [2.084, 0.973, 14.59], [5.342, 0.325, 16.486], [0.116, 8.924, 15.036], [4.283, 4.157, 16.49], [1.68, 0.351, 18.437], [5.594, 3.067, 16.469], [3.542, 10.416, 16.872]]}, "structure_after_r2SCAN": {"cell_angstrom": [10.5, 10.5, 29.0], "elements": "Si O O O O Si Si O O O Si O Si O O Si Si O Si Si O O O O O O O Si O O Si O O O O O O O Si O Si Si O O Si O Si O O O O Si O O O O Si O O O Si O O Si O O Si O O Si Si Si O O O O Hf O O Hf Hf O O O O O Hf O O O O O Hf O O O Hf O O O O O O Hf O O Hf Hf Hf O O O O O Hf O O Hf Hf Hf O O Hf O O Hf O O O O Hf Hf O O Hf O Hf O Hf Hf O Hf Hf O O Ge O O Ge Pm O O O Ge O O O O Pm O O Ge Ge O O Ge O", "tags": "11111010010010001101010101001101001111001001101010010010000111100101101111211121121112111212112221221111212212122111111222222121212211222212222211111111111111111111111", "positions_angstrom": [[0.089, 4.611, 10.735], [6.477, 0.092, 11.307], [2.215, 8.428, 11.156], [10.665, 7.439, 12.214], [7.611, 7.432, 12.714], [1.683, 9.349, 5.803], [9.126, 6.936, 9.471], [3.358, 4.165, 8.399], [4.925, 0.256, 5.56], [8.503, 8.182, 10.185], [9.61, 0.079, 5.987], [5.833, 0.377, 8.027], [3.817, 2.637, 11.333], [0.012, 7.313, 8.679], [5.95, 8.423, 5.231], [5.747, 9.278, 8.297], [8.723, 2.19, 9.852], [3.823, 4.225, 11.288], [7.364, 8.308, 6.075], [6.699, 1.645, 11.884], [2.105, 6.207, 7.646], [0.59, 4.09, 15.453], [8.967, 1.576, 5.809], [0.421, 4.659, 12.368], [4.511, 8.769, 7.352], [5.42, 8.85, 9.798], [7.072, 8.589, 7.658], [4.584, 9.181, 5.758], [9.288, 0.786, 10.314], [2.521, 2.319, 12.253], [1.116, 0.447, 8.108], [5.187, 2.19, 12.079], [8.209, 4.13, 6.499], [3.106, 8.949, 5.08], [2.83, 6.364, 12.44], [5.471, 6.112, 11.787], [7.4, 2.567, 10.748], [7.702, 1.338, 13.097], [8.014, 2.541, 6.731], [8.266, 6.064, 8.4], [1.764, 7.594, 12.463], [0.682, 6.831, 7.275], [0.907, 7.991, 6.196], [1.196, 0.113, 12.081], [5.178, 9.609, 11.194], [1.533, 2.036, 8.093], [1.544, 1.356, 13.079], [8.243, 2.182, 8.303], [3.665, 6.364, 9.882], [2.145, 10.183, 7.115], [6.48, 2.259, 6.324], [2.198, 10.0, 10.936], [10.131, 0.107, 7.545], [10.202, 5.732, 6.619], [7.289, 3.006, 16.53], [7.892, 6.78, 5.906], [8.597, 5.654, 6.85], [3.987, 2.076, 7.133], [8.492, 9.428, 5.668], [1.39, 5.036, 9.907], [3.944, 5.8, 11.388], [5.224, 8.573, 12.417], [9.905, 3.298, 10.144], [5.31, 1.259, 6.764], [0.48, 10.253, 5.109], [3.577, 2.085, 9.816], [3.064, 2.584, 8.331], [1.5, 10.362, 9.556], [3.761, 10.408, 11.189], [2.675, 5.5, 8.966], [6.008, 7.211, 12.834], [5.636, 7.488, 15.652], [4.322, 7.145, 16.548], [5.604, 1.204, 15.046], [2.061, 8.723, 21.811], [5.381, 9.332, 18.09], [1.702, 0.549, 16.313], [9.08, 4.407, 17.98], [9.059, 8.723, 21.809], [0.34, 8.784, 18.403], [2.064, 6.162, 19.465], [3.811, 8.397, 23.623], [0.392, 7.35, 19.846], [2.022, 4.726, 17.969], [0.259, -0.374, 20.069], [2.057, 0.75, 21.609], [0.427, 3.421, 17.373], [0.345, 4.893, 19.962], [3.774, 4.866, 19.926], [5.56, 3.471, 21.809], [0.165, 2.127, 19.159], [9.061, 3.475, 21.813], [5.642, 6.048, 19.559], [0.109, 2.092, 13.42], [3.81, 0.704, 23.564], [0.309, 5.956, 23.574], [3.812, 9.836, 22.093], [0.588, 9.278, 16.223], [7.31, 5.955, 23.569], [2.061, 3.475, 21.808], [5.157, 1.474, 17.56], [7.246, -0.367, 19.885], [7.199, 7.275, 19.482], [7.557, 8.705, 18.004], [0.313, 3.145, 23.622], [6.907, 7.386, 16.635], [5.56, 7.25, 23.199], [0.309, 9.838, 22.094], [3.722, 3.58, 18.144], [7.309, 3.145, 23.624], [7.482, 2.138, 19.139], [0.309, 8.398, 23.622], [9.058, 0.751, 21.612], [3.732, -0.349, 19.996], [5.382, 0.594, 19.434], [8.815, 4.457, 13.776], [9.191, -0.445, 18.078], [9.076, 0.89, 19.534], [9.208, 6.07, 19.47], [9.059, 7.251, 23.2], [9.061, 6.002, 21.615], [3.812, 5.955, 23.571], [5.56, 1.999, 23.199], [5.558, 0.75, 21.613], [0.31, 0.705, 23.566], [2.02, 1.111, 19.566], [7.308, 8.396, 23.624], [9.596, 9.752, 14.024], [5.558, 5.998, 21.616], [9.266, 7.483, 17.976], [9.06, 2.0, 23.198], [2.059, 7.252, 23.203], [5.76, 4.42, 18.258], [7.482, 4.774, 19.948], [0.31, 4.59, 22.1], [5.561, 8.721, 21.807], [3.811, 4.588, 22.098], [7.311, 0.704, 23.57], [9.194, 6.272, 12.982], [7.311, 4.587, 22.097], [2.059, 6.002, 21.618], [2.06, 2.0, 23.195], [7.311, 9.838, 22.096], [3.81, 3.146, 23.623], [1.78, 8.325, 13.923], [3.771, 8.349, 17.727], [3.814, 2.162, 19.616], [5.7, 6.598, 14.3], [-0.084, 3.776, 13.891], [8.482, 0.95, 15.191], [2.223, 2.214, 17.535], [7.158, -0.207, 16.642], [9.844, 7.004, 14.699], [7.443, 3.689, 18.3], [5.53, 8.993, 15.059], [10.425, 1.668, 16.394], [9.427, 5.791, 10.69], [4.087, 7.284, 19.237], [8.91, 9.708, 11.726], [2.083, 7.712, 17.987], [2.21, 0.873, 14.441], [5.369, -0.196, 16.227], [0.184, 8.53, 14.685], [4.313, 3.65, 16.181], [1.751, -0.214, 18.19], [5.62, 2.555, 16.149], [3.565, 9.891, 16.566]]}, "notes_on_the_results": {"known_limit": "Where our DFT code holds a lanthanide's 4f shell in the core, it uses pslibrary's PAW files with an added f projector. That projector was set by agreement with VASP, so a repeat in VASP isn't wholly independent. "}, "run_times": ["melt and quench of 2 cells with the learned potential PET-MAD, 64 runs (167 atoms): 2,065 to 4,726 s each on 4 vCPUs (AMD EPYC, Intel Xeon).", "r²SCAN relaxation in our DFT code, 127 runs (167 atoms): 105 to 1,175 s each on 16 vCPUs (AMD EPYC, Intel Xeon).", "HSE06 single point in our DFT code, 4 runs (167 atoms): 451 to 855 s each on 16 vCPUs (AMD EPYC)."]}